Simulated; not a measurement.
{"formula": "YScGe2O7", "space_group": "C2", "property": "dielectric response", "method": {"name": "r²SCAN perturbation theory, at 0 K", "program": "dft", "known_error": "In our tests against measurements, in r²SCAN, electronic permittivities under 5, in transition metals' compounds, were typically 10% off (4 crystals), and static ones under 20 were 4% off (85, mostly measured at room temperature)."}, "notes": ["The indices and the reflectance, at normal incidence, hold well below the gap and above the vibrations, and the polarisability is by Clausius and Mossotti's relation. A single permittivity is a mean over directions, and the single index and the reflectance follow from the mean electronic permittivity. The principal indices are listed lowest first, and the birefringence is their spread.", "Tensors have x along a and y in the plane of a and b, and a Born tensor is that of the atom at its site's listed position, with a row for each direction of the field. An element's sites are numbered in the structure's order.", "The listed frequencies are harmonic, at Γ and transverse, with each degenerate set given once. Stability away from Γ wasn't calculated.", "The static permittivity is for a cell that keeps its shape, so it leaves out any part from a piezoelectric strain.", "The remaining notes are on the crystal's structure and ground state.", "The gap in r²SCAN is typically 20 to 30% too narrow, by our tests."], "values": {"static_permittivity": 11.1, "electronic_permittivity": 3.47, "ionic_permittivity": 7.67, "refractive_index": 1.86, "principal_refractive_indices": [1.839, 1.862, 1.885], "birefringence": 0.046, "reflectance_below_the_gap": 0.091, "electronic_polarisability_Å3_per_formula_unit": 15.5, "static_permittivity_tensor": [[12.1, 0, -0.8], [0, 9.31, 0], [-0.8, 0, 12.0]], "electronic_permittivity_tensor": [[3.54, 0, 0.04], [0, 3.47, 0], [0.04, 0, 3.39]], "born_charges_e": [{"site": "Y", "mean": 3.78, "tensor": [[3.98, 0, 0.28], [0, 3.91, 0], [0.27, 0, 3.45]]}, {"site": "Sc", "mean": 3.86, "tensor": [[4.21, 0, -0.01], [0, 3.88, 0], [0.13, 0, 3.48]]}, {"site": "Ge", "mean": 3.58, "tensor": [[3.7, 0.16, -0.02], [0.02, 3.37, -0.07], [-0.09, -0.06, 3.67]]}, {"site": "O1", "mean": -1.99, "tensor": [[-3.12, 0, 0.52], [0, -1.35, 0], [0.53, 0, -1.5]]}, {"site": "O2", "mean": -2.16, "tensor": [[-1.73, 0.04, -0.63], [0.01, -2.14, 0.02], [-0.55, 0.02, -2.62]]}, {"site": "O3", "mean": -2.09, "tensor": [[-2.03, 0.28, -0.04], [0.37, -2.38, 0.85], [-0.1, 0.77, -1.86]]}, {"site": "O4", "mean": -2.15, "tensor": [[-2.48, 0.08, 0.3], [0.16, -2.07, 0.74], [0.27, 0.7, -1.91]]}], "infrared_active_frequencies_cm-1": [92, 126, 158, 164, 166, 180, 218, 221, 261, 273, 295, 303, 314, 332, 346, 350, 372, 385, 401, 424, 458, 486, 567, 725, 727, 749, 771, 787, 829, 913], "permittivity_that_each_adds": [0.66, 0.45, 0.14, 0.33, 0.13, 0.08, 0.2, 0.89, 0.0, 0.86, 0.82, 0.25, 0.05, 0.06, 0.43, 0.35, 0.06, 0.12, 0.11, 0.05, 0.23, 0.57, 0.01, 0.37, 0.28, 0.12, 0.0, 0.0, 0.0, 0.05], "other_optical_frequencies_cm-1": [], "highest_polar_longitudinal_frequency_cm-1": 945}, "structure": {"cell": {"a": 6.824, "b": 8.824, "c": 4.885, "beta": 101.49}, "sites": [["Y", "2a", 0, 0, 0], ["Sc", "2a", 0, 0.6088, 0], ["Ge", "4c", 0.2279, 0.292, 0.4137], ["O", "2b", 0, 0.2335, 0.5], ["O", "4c", 0.1023, 0.7995, 0.2692], ["O", "4c", 0.214, 0.4584, 0.2174], ["O", "4c", 0.2384, 0.6359, 0.7938]], "relaxed_in": "r²SCAN", "starting_structure": "a calculated one from the Alexandria database"}, "ground_state": {"method": "r²SCAN", "program": "dft", "energy_above_hull_meV_per_atom": 7, "magnetic_order": "none"}, "notes_on_the_results": {"notes": ["Of the 7.67 that the ions add to the mean permittivity, 0.89 comes from the vibration at 221 cm⁻¹ (kinetic energy 45% O, 30% Sc and 22% Ge), 0.86 from that at 273 cm⁻¹ (54% O, 32% Sc and 13% Ge) and 0.82 from that at 295 cm⁻¹ (78% O and 13% Ge). The lowest vibration that adds 0.1 or more is at 92 cm⁻¹ (51% O, 35% Y and 12% Ge), and adds 0.66. The polar vibrations' mean frequency, weighted by what each adds and taken over inverse squares, is 199 cm⁻¹.", "The lowest optical vibration's kinetic energy is 51% O, 35% Y and 12% Ge, and the highest one's 96% O."]}, "run_times": {"this_property": ["r²SCAN DFPT Γ-point phonons, permittivity and Born charges with their ground state (11 atoms, 75 k-points, further k-points of its own for the field's response): 18 s on 16 vCPUs (AMD EPYC)."]}}